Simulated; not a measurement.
{"formula": "LaZn3As3", "space_group": "Pnma", "property": "electric field gradients and quadrupole couplings", "method": {"name": "r²SCAN", "program": "dft", "known_error": "In our tests on 74 crystals, 83 quadrupole couplings of various elements lay typically 10% from the measured ones, and within 25% four times in five, though small ones can be far off."}, "notes": ["The gradients are for atoms at rest. Vzz is the tensor's principal value of largest size. A coupling is the size of eQVzz/h, for the isotope's tabulated quadrupole moment Q (Stone, IAEA, INDC(NDS)-0833, 2021). A site's number counts its element's sites in the structure's order."], "caution": "The crystal's structure or ground state is in some doubt; see the notes after the results.", "structure": {"cell": {"a": 12.613, "b": 4.1, "c": 11.563}, "sites": [["La", "4c", 0.1622, 0.25, 0.0602], ["Zn", "4c", 0.0511, 0.25, 0.7655], ["Zn", "4c", 0.2211, 0.25, 0.3485], ["Zn", "4c", 0.4339, 0.25, 0.9643], ["As", "4c", 0.138, 0.25, 0.5664], ["As", "4c", 0.3543, 0.25, 0.7634], ["As", "4c", 0.4139, 0.25, 0.382]], "relaxed_in": "r²SCAN", "starting_structure": "a measured one from the Crystallography Open Database"}, "values": {"sites": {"La": {"Vzz_1e21_V_per_m2": 6.57, "asymmetry": 0.77, "isotope": "139La", "quadrupole_coupling_size_MHz": 32.7, "highest_NQR_line_MHz": 6.57}, "Zn1": {"Vzz_1e21_V_per_m2": 1.08, "asymmetry": 0.52, "isotope": "67Zn", "quadrupole_coupling_size_MHz": 3.17, "highest_NQR_line_MHz": 0.908}, "Zn2": {"Vzz_1e21_V_per_m2": 5.73, "asymmetry": 0.26, "isotope": "67Zn", "quadrupole_coupling_size_MHz": 16.9, "highest_NQR_line_MHz": 5.01}, "Zn3": {"Vzz_1e21_V_per_m2": 0.87, "asymmetry": 0.67, "isotope": "67Zn", "quadrupole_coupling_size_MHz": 2.57, "highest_NQR_line_MHz": 0.717}, "As1": {"Vzz_1e21_V_per_m2": -2.74, "asymmetry": 0.51, "Vzz_axis": "along b", "isotope": "75As", "quadrupole_coupling_size_MHz": 20.6, "highest_NQR_line_MHz": 10.7}, "As2": {"Vzz_1e21_V_per_m2": -3.07, "asymmetry": 0.33, "Vzz_axis": "towards a neighbouring Zn", "isotope": "75As", "quadrupole_coupling_size_MHz": 23.1, "highest_NQR_line_MHz": 11.7}, "As3": {"Vzz_1e21_V_per_m2": -3.85, "asymmetry": 0.8, "Vzz_axis": "along c", "isotope": "75As", "quadrupole_coupling_size_MHz": 28.9, "highest_NQR_line_MHz": 15.9}}}, "ground_state": {"method": "r²SCAN", "program": "dft", "energy_above_hull_meV_per_atom": 0, "magnetic_order": "none"}, "notes_on_the_results": {"notes": ["By Löwdin's projections, As1's p orbital along the axis of Vzz holds 1.49 electrons, and the two across it 1.49 each on average; As2's p orbital along the axis of Vzz holds 1.50 electrons, and the two across it 1.47 each on average; As3's p orbital along the axis of Vzz holds 1.48 electrons, and the two across it 1.44 each on average. These counts move charge from anions to cations, so they compare only between sites with like neighbours, and to about 0.03 electron. In our tests an imbalance of under 0.2 electron followed the gradient poorly.", "The remaining notes are on the crystal's structure and ground state.", "In r²SCAN, a gap as narrow as this crystal's is often half the real one, or less."]}, "run_times": {"this_property": ["r²SCAN single point with electric field gradients (28 atoms, 84 k-points): 22 s on 16 vCPUs (AMD EPYC).", "r²SCAN single point (28 atoms, 84 k-points): 31 s on 16 vCPUs (AMD EPYC).", "Together these used 14 vCPU-minutes."]}}